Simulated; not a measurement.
{"fragment": "SiBr3I", "formula": "SiBr3I", "face": "ScSi(010)", "about": "Part of a network of reactions for the thermal atomic layer deposition of ScSi on itself. The slab was cut from the crystal at rev-vdW-DF2's lattice (a = 3.975, b = 9.870, c = 3.658 Å), and is 7.6 Å thick, with its lowest 50% of atoms held and Sc and Si outermost. In rev-vdW-DF2 it had the lowest surface energy of 26 endings of 9 low-index faces that aren't polar, each in its smallest cell, at chemical potentials midway between those of the film's equilibria with its two neighbouring solids. In rev-vdW-DF2's tests of this slab with Cl, CO and an adatom, a finer k-mesh than the energies' moved an energy of adsorption by up to 0.01 eV (0.6%), a wider cell (where the site was the same) by 0.007 eV (0.3%), and more held layers by 0.02 eV (1.1%), where the percentages are of those energies' mean size. Its low work function can bring the program's warning of density in the vacuum, but 7.5 Å more vacuum moved the energies of HN(CH₃)₂, CH₃ and Br by at most 0.001 eV (0.1% of their binding).", "method": "Plane-wave PAW DFT. rev-vdW-DF2 made the structures and vibrations, from starts that learned potentials proposed, and r²SCAN+rVV10, optB88-vdW and RPBE are single points on those structures. optB88-vdW is close kin to rev-vdW-DF2, so their agreement shows little, and RPBE has no dispersion, so it binds large fragments too weakly. A star marks what is adsorbed. Each fragment is alone in its cell on a clean face, where a film that grows is crowded and rough. Energies are electronic, with no zero-point energy unless they say so. The slab is Sc32Si32, with its lowest 32 atoms held, in a cell of 1.16 nm² by 27.5 Å, with a dipole correction. Its k-mesh is 2×2 shifted for structures and 3×3 for energies, which are extrapolated from a Gaussian smearing of 0.2 eV. Each energy had a search for lower electronic states. rev-vdW-DF2's also tested for a magnet, and the other methods have spin only where it found one. Free molecules and solids were relaxed in rev-vdW-DF2 too, in cells and meshes of their own, and each method has one cutoff for them and the slab. Atoms count as bonded within 1.22 times the sum of their covalent radii plus 0.1 Å, and hollows of different stacking aren't told apart. Wavenumbers are with the slab held still, so by the reduced mass the stretch of a bond to one of its atoms is too low, by up to about half where that atom is much the lighter.", "search": "The learned potential PET-MAD relaxed 112 starts, which were made by bringing the free molecule down onto the face, so a form that lies behind a barrier isn't among them. Another learned potential relaxed 144 more starts. DFT relaxed 2 of the proposed structures.", "known_errors": ["Against 9 binding energies of H, O and small molecules on Ru, Rh and Ir, derived from measurements, the mean absolute error was 0.33 eV (29% of the mean size) in rev-vdW-DF2, 0.49 (43%) in r²SCAN+rVV10, 0.33 (29%) in optB88-vdW and 0.29 (25%) in RPBE. In rev-vdW-DF2, all of them were too strong. RPBE's error is mostly that of NH₃ and two alkanes, which it binds too weakly or not at all. In rev-vdW-DF2, 7 differences between them of over 0.2 eV (0.61 on average) were 25% off, and 100% had the right sign. So rev-vdW-DF2 missed our pass mark (0.2 eV and 25%, with differences under 50% off and 85% right in sign). Trends between faces are barely tested. No measured case had a halogen, a precursor or a large ligand, or was on Mo or a compound.", "A random 75 early fragments were searched again, about three times as hard and from another seed. In rev-vdW-DF2 that found a state over 0.1 eV lower (3% of a mean formation energy) in 6 of them, by at most 0.8 eV. The larger ones among them had had about 50 to 65 starts on PET-MAD, where later ones have 112."], "first_starts_that_became_something_else_on_PET-MAD": {"3 Br* + I* + Si*": 49, "SiBr2I* + Br*": 22, "SiBr3* + I*": 19, "SiBr* + 2 Br* + I*": 12, "others": 10}, "outcome": "No minimum was found in which it stays whole. In rev-vdW-DF2 the lowest of its starts relaxed to SiBr2I* + Br*.", "run_times": ["a search for a fragment's poses with the learned potential PET-MAD (69 atoms): 409 s on 16 vCPUs (Intel Xeon).", "relaxations with a learned potential, and not DFT (69 atoms): 32 s on one shared H100.", "rev-vdW-DF2 relaxation of a slab, 3 runs (64 to 69 atoms): 66 to 285 s each on 16 vCPUs (AMD EPYC, Intel Xeon).", "rev-vdW-DF2 single point on a slab, with a search for lower electronic states, 2 runs (64 atoms): 44 to 457 s each on 16 vCPUs (Intel Xeon).", "r²SCAN+rVV10 single point on a slab, with a search for lower electronic states (64 atoms): 309 s on 16 vCPUs (Intel Xeon).", "optB88-vdW single point on a slab, with a search for lower electronic states (64 atoms): 57 s on 16 vCPUs (Intel Xeon).", "RPBE single point on a slab, with a search for lower electronic states (64 atoms): 38 s on 16 vCPUs (AMD EPYC)."]}